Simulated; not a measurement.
{"material": "amorphous Y₀.₇Hf₀.₃O₁.₆₅ on monolayer MoSe₂", "family": "amorphous insulators on monolayer channels", "design": {"channel": "MoSe2", "host": "Y", "guest": "Hf", "share": 0.3, "nitrogen": 0}, "what": "one periodic stack of amorphous Y₀.₇Hf₀.₃O₁.₆₅ and monolayer MoSe₂, with two interfaces", "formula": "Hf13Mo12Y30H8O75Se24", "method": "A stack is periodic, with one perfect trigonal prismatic sheet of 12 formula units between the two faces of a film of the insulator. The film was melted and quenched alone by the learned potential PET-MAD, with every mass set to 25 u, and four hydrogens on each face, which extra anions balance (two H₂O in an oxide). Restraints kept it within 21 Å, the anions apart, and each hydrogen on an anion near its face. That potential, with D3's dispersion, laid the sheet on the film and set the stack's height. Then r²SCAN+rVV10 relaxed its atoms for up to about eight steps at Γ, and r²SCAN at one other k-point lined up the sheet and the film's middle by the potentials at their atoms. The insulator's edges are medians over 6 cells of the glass alone, which PET-MAD quenched and r²SCAN relaxed. They are from PBE0 with 1/ε∞ of exact exchange, in one snapshot of PET-MAD's zero-point and 300 K vibrations. The sheet is cut from the 2H crystal, as r²SCAN+rVV10 relaxes that. Its edges are the free sheet's in HSE06, each moved as spin–orbit coupling moves r²SCAN's. The code is our DFT code, but for the crystal, the spin–orbit shifts and the glass's ε∞, which are VASP's.", "check_against_measurements": {"summary": "This method failed its check, against 20 barriers for holes by photoemission on MoS₂ and WS₂ of one or more layers. A change of insulator was 1.31 eV off (root mean square), where 0.5 was allowed and predicting no change gives 1.28. The values were 1.0 eV off, and the worst, one each of TiO₂ and ZnO, 2.5 eV. Three changes of channel on silica were 0.95 eV off, against 0.57. Six conduction edges by internal photoemission were from 0.4 eV too low to 1.4 eV too high. These figures are from before hydrogen was tethered to the anions in the melt. The channel's gap, which the barrier for electrons subtracts, is unchecked, as are the density, the permittivity and the bonds.", "properties": {}}, "caveats": ["The barriers rest on the dipoles of the film's faces, which the potential and the assumed amount of hydrogen set, and the standard errors leave that out. The potential feels no long-range field, and nothing keeps a film unpolarised. So a stack's barriers are for the film's middle, between faces whose own can differ by 2 eV. An insulator that is grown on a sheet may meet it quite differently, and its screening of the sheet's gap isn't included.", "A stack has a gap if r²SCAN gives it over 0.3 eV at its one k-point. The others are averaged in, and the mean is unsound if they are the majority.", "By our own rule, a cell is partly crystallised if its cations' strongest Bragg peak is over half a perfect crystal's. Glassy ones have 0.15 to 0.4 of it, and some lie between.", "The hybrid's gaps of these glasses can miss those of real films by about 2 eV either way. Silica's is 9.9 eV against a measured 8.9 (Afanas'ev and Stesmans, 2000).", "The quick quench leaves defects in some films, such as molecules of water, or silicon with under four anions."], "this_stack": {"electron_barrier_ev": 2.893, "hole_barrier_ev": 1.2, "r2scan_gap_at_one_k_point_ev": 1.757}, "mean_of_all_stacks": {"electron_barrier_ev": 2.938, "hole_barrier_ev": 1.156, "percent_with_a_gap": 100.0}, "partly_crystallised": false, "strongest_bragg_peak_of_the_cations": 0.254, "closest_pair_across_without_hydrogen": {"atoms": "Se–O", "angstrom": 3.16}, "hydrogens_on_no_anion": 0, "oxygens_with_two_or_more_hydrogens": 1, "quench_ps": 14.7, "structure_from_learned_potential": {"lattice_angstrom": [[11.46, 0.0, 0.0], [-5.73, 9.924, 0.0], [0.0, 0.0, 26.12]], "sites_fractional": [["Mo", 0.1611, 0.6571, 0.0655], ["Se", 0.8263, 0.3237, 0.0013], ["Se", 0.8272, 0.3239, 0.1281], ["Mo", 0.3279, 0.9899, 0.066], ["Se", 0.9941, 0.6571, 0.0022], ["Se", 0.9936, 0.6557, 0.1289], ["Mo", 0.1611, 0.1561, 0.0656], ["Se", 0.8267, 0.8221, 0.0033], ["Se", 0.8263, 0.8226, 0.1284], ["Mo", 0.3269, 0.4898, 0.0657], ["Se", 0.9942, 0.156, 0.0017], ["Se", 0.994, 0.1595, 0.1268], ["Mo", 0.4941, 0.8235, 0.0656], ["Se", 0.1617, 0.4913, 0.0017], ["Se", 0.1597, 0.4901, 0.1285], ["Mo", 0.4941, 0.3234, 0.0658], ["Se", 0.1603, 0.9882, 0.0032], ["Se", 0.1609, 0.99, 0.1294], ["Mo", 0.6589, 0.6546, 0.0658], ["Se", 0.3267, 0.322, 0.0029], ["Se", 0.3268, 0.3231, 0.1291], ["Mo", 0.8262, 0.9899, 0.0653], ["Se", 0.4938, 0.6564, 0.0024], ["Se", 0.4931, 0.6564, 0.1291], ["Mo", 0.6607, 0.1568, 0.0652], ["Se", 0.3279, 0.824, 0.0024], ["Se", 0.3275, 0.8231, 0.129], ["Mo", 0.8266, 0.4899, 0.0652], ["Se", 0.4934, 0.1566, 0.0023], ["Se", 0.495, 0.1571, 0.1289], ["Mo", 0.9944, 0.8225, 0.0661], ["Se", 0.6595, 0.4895, 0.002], ["Se", 0.6606, 0.4895, 0.1291], ["Mo", 0.9937, 0.3253, 0.0644], ["Se", 0.6604, 0.9896, 0.0018], ["Se", 0.6608, 0.9907, 0.1288], ["O", 0.0551, 0.3849, 0.5402], ["Y", 0.8941, 0.9489, 0.4319], ["O", 0.4356, 0.6003, 0.4985], ["O", 0.1233, 0.0651, 0.4463], ["O", 0.6399, 0.9412, 0.2896], ["Y", 0.6534, 0.3515, 0.5247], ["Y", 0.9025, 0.6708, 0.3342], ["Hf", 0.385, 0.3873, 0.5084], ["O", 0.3023, 0.2006, 0.5352], ["Y", 0.0627, 0.7669, 0.6154], ["O", 0.7169, 0.4804, 0.3659], ["Hf", 0.702, 0.9127, 0.776], ["O", 0.9158, 0.7458, 0.4129], ["O", 0.563, 0.4748, 0.5564], ["O", 0.4583, 0.2471, 0.835], ["Y", 0.0518, 0.6248, 0.7492], ["O", 0.9811, 0.1857, 0.6266], ["O", 0.8101, 0.0655, 0.8289], ["Hf", 0.3103, 0.29, 0.8471], ["O", 0.438, 0.0521, 0.4111], ["O", 0.9954, 0.8089, 0.5292], ["O", 0.0834, 0.6355, 0.56], ["O", 0.4996, 0.1362, 0.5409], ["Y", 0.5691, 0.9746, 0.3746], ["O", 0.8449, 0.36, 0.6621], ["O", 0.745, 0.9861, 0.7063], ["O", 0.6743, 0.6124, 0.6552], ["O", 0.0611, 0.7888, 0.7963], ["Y", 0.0599, 0.3872, 0.4548], ["O", 0.225, 0.1994, 0.648], ["O", 0.9661, 0.5119, 0.3099], ["O", 0.5043, 0.3357, 0.6471], ["O", 0.1133, 0.2781, 0.8436], ["O", 0.1878, 0.1292, 0.897], ["Y", 0.4865, 0.0153, 0.7298], ["Y", 0.4282, 0.6328, 0.7416], ["O", 0.9114, 0.4226, 0.4211], ["O", 0.1838, 0.9803, 0.5961], ["O", 0.1445, 0.7946, 0.6964], ["Y", 0.3957, 0.1379, 0.6113], ["Y", 0.3639, 0.6158, 0.4203], ["Hf", 0.1325, 0.3911, 0.7826], ["O", 0.9347, 0.1581, 0.4586], ["Y", 0.7168, 0.4552, 0.6761], ["O", 0.4099, 0.4454, 0.8915], ["O", 0.7369, 0.7774, 0.4828], ["O", 0.6677, 0.1846, 0.7631], ["O", 0.8833, 0.9045, 0.7814], ["O", 0.1804, 0.4758, 0.3745], ["Y", 0.4202, 0.9619, 0.492], ["O", 0.5823, 0.3872, 0.7449], ["O", 0.5265, 0.37, 0.4592], ["O", 0.0263, 0.9692, 0.6973], ["O", 0.7698, 0.4903, 0.8342], ["O", 0.3316, 0.4082, 0.7827], ["O", 0.7328, 0.9209, 0.3775], ["O", 0.2553, 0.3698, 0.4521], ["Y", 0.5739, 0.7175, 0.3184], ["O", 0.4808, 0.7062, 0.6634], ["Hf", 0.9484, 0.4461, 0.5937], ["Y", 0.89, 0.1578, 0.5402], ["O", 0.3344, 0.0715, 0.7228], ["O", 0.4179, 0.8123, 0.554], ["O", 0.6058, 0.7233, 0.58], ["O", 0.9051, 0.8365, 0.6208], ["Y", 0.8665, 0.0057, 0.3112], ["Y", 0.7815, 0.6869, 0.5584], ["O", 0.5193, 0.8651, 0.452], ["O", 0.963, 0.0125, 0.2308], ["Hf", 0.0456, 0.0444, 0.6246], ["O", 0.319, 0.1946, 0.3613], ["Y", 0.6921, 0.5891, 0.4303], ["Y", 0.1986, 0.6319, 0.3214], ["Y", 0.2072, 0.9727, 0.3889], ["O", 0.1919, 0.6113, 0.4699], ["Y", 0.0223, 0.6751, 0.476], ["Hf", 0.4977, 0.5463, 0.6229], ["O", 0.0254, 0.0193, 0.3578], ["O", 0.1832, 0.1118, 0.7914], ["O", 0.4082, 0.7639, 0.3557], ["O", 0.5059, 0.8549, 0.7691], ["Y", 0.3649, 0.2846, 0.7205], ["Y", 0.0037, 0.0498, 0.8431], ["O", 0.8586, 0.5622, 0.6069], ["O", 0.5321, 0.6023, 0.3866], ["O", 0.6449, 0.7151, 0.767], ["O", 0.5015, 0.028, 0.65], ["Y", 0.8133, 0.7893, 0.6979], ["Y", 0.5655, 0.892, 0.6192], ["Y", 0.8327, 0.6946, 0.8127], ["O", 0.368, 0.6208, 0.2711], ["O", 0.6727, 0.2031, 0.3528], ["Hf", 0.1733, 0.3548, 0.6429], ["O", 0.9594, 0.3928, 0.7703], ["Y", 0.2526, 0.5963, 0.5493], ["Y", 0.8643, 0.2278, 0.712], ["Y", 0.5292, 0.2702, 0.3829], ["O", 0.1251, 0.4982, 0.6349], ["O", 0.8014, 0.5539, 0.4966], ["O", 0.137, 0.785, 0.343], ["O", 0.2266, 0.5894, 0.7688], ["O", 0.8879, 0.84, 0.8792], ["O", 0.8572, 0.6332, 0.7292], ["O", 0.0879, 0.2908, 0.7173], ["Hf", 0.1446, 0.0095, 0.5159], ["Y", 0.1599, 0.2353, 0.382], ["Hf", 0.8698, 0.3444, 0.3524], ["O", 0.0066, 0.0485, 0.5479], ["O", 0.3128, 0.4412, 0.5805], ["O", 0.6927, 0.9778, 0.5493], ["Hf", 0.6363, 0.3238, 0.8031], ["O", 0.3551, 0.4565, 0.6825], ["Hf", 0.5862, 0.7986, 0.5107], ["O", 0.2119, 0.8957, 0.4729], ["O", 0.7855, 0.7672, 0.3014], ["O", 0.7996, 0.2992, 0.5532], ["Hf", 0.1419, 0.948, 0.7464], ["O", 0.9504, 0.225, 0.3401], ["H", 0.6016, 0.9512, 0.2583], ["H", 0.3506, 0.5695, 0.24], ["H", 0.9227, 0.9261, 0.2135], ["H", 0.9905, 0.0793, 0.2035], ["H", 0.4052, 0.5046, 0.9161], ["H", 0.7951, 0.1378, 0.8382], ["H", 0.8839, 0.8183, 0.915], ["H", 0.2222, 0.0726, 0.9087]]}, "structure_after_r2scan": {"lattice_angstrom": [[11.46, 0.0, 0.0], [-5.73, 9.924, 0.0], [0.0, 0.0, 26.12]], "sites_fractional": [["Mo", 0.0918, 0.6244, 0.0634], ["Se", 0.7581, 0.2915, 0.9992], ["Se", 0.7585, 0.291, 0.1267], ["Mo", 0.2587, 0.9573, 0.0634], ["Se", 0.9248, 0.6244, 0.9996], ["Se", 0.9247, 0.6238, 0.1271], ["Mo", 0.0924, 0.1243, 0.0632], ["Se", 0.7573, 0.7898, 0.9999], ["Se", 0.7575, 0.7904, 0.1272], ["Mo", 0.2575, 0.4566, 0.0634], ["Se", 0.9254, 0.1238, 0.9993], ["Se", 0.9248, 0.1253, 0.1257], ["Mo", 0.425, 0.7912, 0.0636], ["Se", 0.0921, 0.4582, 0.9994], ["Se", 0.091, 0.4574, 0.1269], ["Mo", 0.4247, 0.2913, 0.063], ["Se", 0.0913, 0.9566, 0.0002], ["Se", 0.0923, 0.9572, 0.1269], ["Mo", 0.5915, 0.6233, 0.0635], ["Se", 0.2575, 0.2907, 0.9996], ["Se", 0.2583, 0.2905, 0.1271], ["Mo", 0.7576, 0.9568, 0.0631], ["Se", 0.4247, 0.6241, 0.0002], ["Se", 0.4245, 0.6235, 0.127], ["Mo", 0.592, 0.1244, 0.063], ["Se", 0.2586, 0.7908, 0.9997], ["Se", 0.2584, 0.7908, 0.1272], ["Mo", 0.7579, 0.4575, 0.0633], ["Se", 0.4249, 0.1245, 0.9994], ["Se", 0.4256, 0.1247, 0.1267], ["Mo", 0.9244, 0.7903, 0.0637], ["Se", 0.5917, 0.4574, 0.9993], ["Se", 0.5913, 0.4569, 0.1271], ["Mo", 0.925, 0.2919, 0.0627], ["Se", 0.5914, 0.9571, 0.9995], ["Se", 0.5919, 0.958, 0.127], ["O", 0.0733, 0.3959, 0.5373], ["Y", 0.9117, 0.9608, 0.4276], ["O", 0.4595, 0.6118, 0.4996], ["O", 0.1384, 0.068, 0.4441], ["O", 0.6511, 0.9594, 0.2894], ["Y", 0.6745, 0.3648, 0.5292], ["Y", 0.9306, 0.6948, 0.3313], ["Hf", 0.4065, 0.3974, 0.5104], ["O", 0.3209, 0.2078, 0.5338], ["Y", 0.0804, 0.7747, 0.6152], ["O", 0.7466, 0.4831, 0.3671], ["Hf", 0.7229, 0.9191, 0.7767], ["O", 0.9364, 0.7639, 0.4103], ["O", 0.5837, 0.4872, 0.5591], ["O", 0.4821, 0.2515, 0.8375], ["Y", 0.0742, 0.6299, 0.748], ["O", 0.004, 0.1972, 0.6274], ["O", 0.8274, 0.0659, 0.8321], ["Hf", 0.3293, 0.2885, 0.8468], ["O", 0.4525, 0.0608, 0.4142], ["O", 0.0148, 0.8166, 0.5294], ["O", 0.1036, 0.6447, 0.5595], ["O", 0.5216, 0.1467, 0.5419], ["Y", 0.5801, 0.9841, 0.376], ["O", 0.8771, 0.3784, 0.6646], ["O", 0.7673, 0.9953, 0.7074], ["O", 0.6891, 0.6169, 0.6579], ["O", 0.0854, 0.7932, 0.796], ["Y", 0.0804, 0.3987, 0.451], ["O", 0.2476, 0.2082, 0.6478], ["O", 0.9864, 0.5358, 0.3104], ["O", 0.5298, 0.3307, 0.6497], ["O", 0.1337, 0.2801, 0.8453], ["O", 0.2083, 0.1237, 0.8974], ["Y", 0.5095, 0.023, 0.7306], ["Y", 0.4503, 0.6399, 0.7421], ["O", 0.9467, 0.466, 0.4245], ["O", 0.2017, 0.9875, 0.5955], ["O", 0.1652, 0.8006, 0.6956], ["Y", 0.4155, 0.14, 0.6125], ["Y", 0.3899, 0.6263, 0.4204], ["Hf", 0.1542, 0.3972, 0.7845], ["O", 0.9563, 0.1699, 0.4577], ["Y", 0.7382, 0.4624, 0.6769], ["O", 0.4151, 0.4349, 0.8983], ["O", 0.7572, 0.7884, 0.4813], ["O", 0.6914, 0.1932, 0.7637], ["O", 0.9062, 0.9104, 0.7817], ["O", 0.2125, 0.4855, 0.3739], ["Y", 0.4394, 0.9703, 0.4945], ["O", 0.6053, 0.396, 0.7472], ["O", 0.5491, 0.3837, 0.4612], ["O", 0.0494, 0.9769, 0.6974], ["O", 0.7937, 0.497, 0.8354], ["O", 0.354, 0.4127, 0.7849], ["O", 0.7486, 0.9361, 0.3734], ["O", 0.2774, 0.3812, 0.4544], ["Y", 0.6066, 0.74, 0.3177], ["O", 0.501, 0.7188, 0.6638], ["Hf", 0.971, 0.4563, 0.5938], ["Y", 0.9138, 0.1699, 0.5395], ["O", 0.3556, 0.0769, 0.723], ["O", 0.4394, 0.8214, 0.5543], ["O", 0.6324, 0.7399, 0.5807], ["O", 0.9238, 0.8449, 0.6213], ["Y", 0.8811, 0.0697, 0.3136], ["Y", 0.8037, 0.6994, 0.5576], ["O", 0.5438, 0.8799, 0.4527], ["O", 0.9408, 0.0021, 0.2367], ["Hf", 0.0666, 0.0535, 0.6251], ["O", 0.3372, 0.1986, 0.3627], ["Y", 0.7185, 0.6017, 0.4301], ["Y", 0.2212, 0.6432, 0.3226], ["Y", 0.2323, 0.979, 0.3916], ["O", 0.2175, 0.6225, 0.4691], ["Y", 0.0435, 0.68, 0.4763], ["Hf", 0.5204, 0.5662, 0.6228], ["O", 0.032, 0.0539, 0.3548], ["O", 0.2052, 0.1156, 0.7925], ["O", 0.4226, 0.7755, 0.3584], ["O", 0.5284, 0.8624, 0.7703], ["Y", 0.3906, 0.2922, 0.7196], ["Y", 0.0235, 0.0533, 0.8436], ["O", 0.875, 0.5684, 0.6059], ["O", 0.5628, 0.6191, 0.3854], ["O", 0.6671, 0.7231, 0.7672], ["O", 0.5235, 0.0363, 0.6508], ["Y", 0.8336, 0.7971, 0.6984], ["Y", 0.5884, 0.9044, 0.6188], ["Y", 0.8572, 0.7, 0.8127], ["O", 0.3933, 0.6433, 0.2716], ["O", 0.6826, 0.2132, 0.3581], ["Hf", 0.1978, 0.3642, 0.6443], ["O", 0.9819, 0.3986, 0.772], ["Y", 0.2723, 0.6032, 0.5484], ["Y", 0.8892, 0.237, 0.7122], ["Y", 0.5429, 0.2774, 0.387], ["O", 0.15, 0.5073, 0.6332], ["O", 0.8202, 0.564, 0.4966], ["O", 0.1611, 0.8025, 0.3417], ["O", 0.2492, 0.5949, 0.7699], ["O", 0.9159, 0.8448, 0.8805], ["O", 0.8802, 0.6421, 0.7294], ["O", 0.1132, 0.3019, 0.7183], ["Hf", 0.1608, 0.0171, 0.5156], ["Y", 0.1886, 0.2483, 0.3846], ["Hf", 0.8705, 0.3837, 0.3576], ["O", 0.026, 0.0576, 0.5484], ["O", 0.3342, 0.4504, 0.5811], ["O", 0.7152, 0.9904, 0.5489], ["Hf", 0.6591, 0.3309, 0.8044], ["O", 0.3805, 0.4662, 0.6831], ["Hf", 0.6087, 0.8107, 0.5108], ["O", 0.231, 0.9031, 0.4739], ["O", 0.7981, 0.7599, 0.2956], ["O", 0.8194, 0.308, 0.5555], ["Hf", 0.1634, 0.9529, 0.7463], ["O", 0.9541, 0.2663, 0.3447], ["H", 0.6055, 0.9639, 0.2592], ["H", 0.3782, 0.5956, 0.2398], ["H", 0.8972, 0.9041, 0.2404], ["H", 0.9412, 0.024, 0.2008], ["H", 0.4005, 0.5083, 0.9065], ["H", 0.8118, 0.1398, 0.8385], ["H", 0.9291, 0.8231, 0.9148], ["H", 0.2405, 0.0609, 0.9007]]}, "definitions": "The barrier for holes is the channel's valence edge less the insulator's, and that for electrons is the insulator's conduction edge less the channel's. By our own rule, the glass's valence edge passes over one filled level for every 20 anions, which in oxides usually puts it 0.2 to 0.7 eV under the highest, and with nitrogen can put it further. Its conduction edge passes over up to as many empty levels that are spread over fewer than ten atoms.", "run_times": ["r²SCAN and HSE06 on the channel in our DFT code, 2 runs (3 to 12 atoms): 10 to 58 s each on 16 vCPUs (AMD EPYC).", "melt, quench and vibrations of the glass with PET-MAD, 6 runs (98 atoms): 1,055 to 2,148 s each on 4 vCPUs (AMD EPYC, Intel Xeon).", "r²SCAN relaxation of the glass in our DFT code, 6 runs (98 atoms): 150 to 453 s each on 16 vCPUs (AMD EPYC, Intel Xeon).", "levels of the glass in our DFT code, once with HSE06 and twice with dielectric-dependent PBE0, 6 runs (98 atoms): 297 to 705 s each on 16 vCPUs (AMD EPYC, Intel Xeon).", "melt and quench of the film with PET-MAD, 16 runs (126 atoms): 687 to 2,467 s each on 4 vCPUs (AMD EPYC, Intel Xeon).", "relaxation of the sheet on the film with PET-MAD and D3, 16 runs (162 atoms): 299 to 613 s each on 4 vCPUs (AMD EPYC, Intel Xeon).", "r²SCAN+rVV10 relaxation of the stack in our DFT code, 16 runs (162 atoms): 86 to 252 s each on 16 vCPUs (AMD EPYC, Intel Xeon)."]}